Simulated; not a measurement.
{"formula": "CaZrV2O8", "space_group": "I-4m2", "property": "point defect", "of": {"defect": "V on Zr's site"}, "method": {"name": "HSE06 supercell at one k-point, with the atoms held where r²SCAN left them after a search in PBEsol, and corrected for its size", "program": "VASP 6.6.1, with our DFT code for the band gap and the permittivities, and pydefect 0.10.1 for the correction"}, "notes": ["Charges from +1 to −1 were calculated, in a supercell of 72 atoms whose images lie 9.9 Å apart. There, at one mean-value k-point, away from Γ, VASP relaxed 17 defect structures with PBEsol, and then, with r²SCAN, the best at each charge that the defect held. A relaxation stops, often at its first step in the second functional, once it is predicted to gain under 4 meV more in the first or 8 meV in the second, and that gain is counted. One that runs out of steps may have up to 50 meV left. The size correction (after Kumagai and Oba) uses a static permittivity of 13 to 21 by axis.", "Where V has a partly filled d or f shell, its levels are less sure, since its structures and spins come from semilocal functionals, and a hybrid too can misplace such a shell.", "Only the nearest neighbours are listed, so longer bonds may be left out.", "In such a compound of V, HSE06's gap may be too wide as well as too narrow, and the levels' depths err with it.", "The remaining notes are on the crystal's structure and ground state.", "In our tests on thirteen oxides of pentavalent V, the gap in r²SCAN was from 13% narrower than the measured one to 30% wider, and more often wider."], "caution": "Some of these results are doubtful; see the notes after them.", "structure": {"cell": {"a": 7.011, "c": 6.143}, "sites": [["Ca", "2a", 0, 0, 0], ["Zr", "2c", 0, 0.5, 0.25], ["V", "2b", 0, 0, 0.5], ["V", "2d", 0, 0.5, 0.75], ["O", "8i", 0.1964, 0, 0.6649], ["O", "8i", 0.3219, 0, 0.0612]], "relaxed_in": "r²SCAN", "starting_structure": "a calculated one from the Materials Project"}, "values": {"host_band_gap_eV": 3.98, "stable_charges": [1, 0, -1], "transition_levels": [{"charges": "+1/0", "above_valence_band_eV": 1.15, "below_conduction_band_eV": 2.83}, {"charges": "0/-1", "above_valence_band_eV": 2.0, "below_conduction_band_eV": 1.98}]}, "ground_state": {"method": "r²SCAN", "program": "our DFT code", "energy_above_hull_meV_per_atom": 0, "magnetic_order": "none"}, "notes_on_the_results": {"notes": ["VASP then ran HSE06 on three of the defect's structures and on the perfect cell, with the atoms held. Those are the states that were stable in r²SCAN or might become so, with any other spin that lay lowest in PBEsol but that neither of the two could hold, and the hybrid hasn't tested any other charge. The valence-band top is the perfect cell's highest level, moved by r²SCAN's step from its k-point to the true top, and the gap of 4.0 eV is HSE06's by our DFT code.", "As the Fermi level rises through the gap, the defect's charge goes from +1 to 0, then −1. (+1/0) lies 1.15 eV above the valence-band top and 2.83 eV below the conduction-band bottom. (0/−1) lies 2.00 eV above the valence-band top and 1.98 eV below the conduction-band bottom.", "Counting from the valence-band top, the study from r²SCAN's energies, in the same gap, has (+1/0) at 1.72 eV; (0/−1) at 2.40 eV.", "At a charge of +1, it has 7 O at 1.85 to 2.17 Å, where Zr had 8 O at 2.19 to 2.28 Å (of which 1 O is now 3.38 Å away), and one O atom has moved 0.9 Å away from the defect's site. At a charge of 0, with one unpaired electron and 86% of the atoms' spin on one V, it has 7 O at 1.91 to 2.18 Å, where Zr had 8 O at 2.19 to 2.28 Å (of which 1 O is now 3.28 Å away), and one O atom has moved 0.8 Å away from the defect's site. At a charge of −1, with two unpaired electrons and 91% of the atoms' spin on one V, it has 7 O at 2.03 to 2.22 Å, where Zr had 8 O at 2.19 to 2.28 Å (of which 1 O is now 3.25 Å away), and one O atom has moved 0.7 Å away from the defect's site.", "At a charge of 0, HSE06 leaves a force of 0.9 eV/Å, net of any in the perfect cell, on an atom, so that state might gain up to some tenths of an eV by relaxing."], "on_the_method": {"known_error": "This sort of defect wasn't checked systematically, but donors' levels deeper than 0.1 eV were 0.3 eV from measured ones on average, and anion vacancies' 0.5 eV."}}, "run_times": {"this_property": ["Our DFT code, r²SCAN single point (12 atoms, 4×4×4 k-mesh): 4 s on 4 vCPUs (AMD EPYC 9R45).", "Our DFT code, HSE06 single point with band energies (12 atoms, 4×4×4 k-mesh, bands at 1 k-point): 28 s on 16 vCPUs (AMD EPYC).", "Our DFT code, r²SCAN single point with band energies (12 atoms, 5×5×5 k-mesh, bands at 4 k-points): 8 s on 4 vCPUs (AMD EPYC).", "Our DFT code, r²SCAN DFPT Γ-point phonons, permittivity and Born charges with their ground state (12 atoms, 5×5×5 k-mesh, further k-points of its own for the field's response): 1.8 min on 4 vCPUs (Intel Xeon Platinum 8488C).", "pydefect, finite-size charge corrections, 16 runs: 2 to 3 s each on 4 vCPUs, summing to 40 s.", "Its runs, timed or not, include those on the perfect crystal, and the semilocal search for the defect's structures."]}}